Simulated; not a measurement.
{"formula": "Mg3RhCu2", "space_group": "P-3m1", "property": "Bader charges", "method": {"name": "r²SCAN, with Bader's analysis of the density", "program": "our DFT code", "known_error": "In our tests on over 100 crystals, our DFT code's and VASP's mean charges of an element differed by 0.01 e in the median, and by about 0.3 e at most, in perchlorates, where our DFT code's match a calculation with all the electrons."}, "notes": ["A Bader charge is not an oxidation state: in a salt it's usually smaller, and in an alloy it also counts how the atoms share the space.", "Our own script averages the atoms' charges, and gives any maximum of the density on a bond between two like atoms of a non-metal or metalloid to those atoms.", "Electrons between the atoms, as in an electride, count as an atom's unless the density has a maximum there."], "structure": {"cell": {"a": 4.386, "c": 5.397}, "sites": [["Mg", "1a", 0, 0, 0], ["Mg", "2d", "1/3", "2/3", 0.3323], ["Rh", "1b", 0, 0, 0.5], ["Cu", "2d", "1/3", "2/3", 0.8219]], "relaxed_in": "r²SCAN", "starting_structure": "a calculated one from the Alexandria database"}, "values": {"mean_charges_e": {"Mg": 1.57, "Rh": -2.16, "Cu": -1.27}, "mean_basin_volumes_Å3": {"Mg": 5.6, "Rh": 28.6, "Cu": 22.3}}, "ground_state": {"method": "r²SCAN", "program": "our DFT code", "energy_above_hull_meV_per_atom": 60, "magnetic_order": "none"}, "run_times": {"this_property": ["Our DFT code, r²SCAN single point with Bader charges (6 atoms, 972 k-points): 22 s on 4 vCPUs (Intel Xeon)."]}}